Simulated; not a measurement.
{"formula": "Y2GeO5", "space_group": "C2/c", "property": "pair of antisites", "of": {"defect": "Ge and Y on each other's sites", "charge": 0}, "method": {"name": "r²SCAN supercell, relaxed in a fixed cell", "program": "dft", "known_error": "It wasn't checked against measurement; in seven tests a larger cell changed it by up to 0.34 eV, and may change it by more where the two atoms aren't neighbours or leave their sites."}, "notes": ["Two nearby atoms of unlike elements, from among Ge and Y, were exchanged in a supercell of 96 atoms that repeats every 10.5 Å, and all atoms were relaxed in the fixed cell.", "Only the neutral defect was calculated, though in a crystal with a gap a charged one may cost less.", "An element's sites are numbered in the order in which the structure lists them.", "The remaining notes are on the crystal's structure and ground state.", "The gap in r²SCAN is typically 20 to 30% too narrow, by our tests."], "structure": {"cell": {"a": 14.874, "b": 6.837, "c": 10.466, "beta": 121.89}, "sites": [["Y", "8f", 0.0351, 0.2422, 0.4648], ["Y", "8f", 0.1376, 0.1281, 0.837], ["Ge", "8f", 0.1847, 0.4056, 0.3086], ["O", "8f", 0.0168, 0.0973, 0.8973], ["O", "8f", 0.0841, 0.4958, 0.1344], ["O", "8f", 0.1167, 0.2028, 0.3232], ["O", "8f", 0.1965, 0.1541, 0.6757], ["O", "8f", 0.2042, 0.4259, 0.9461]], "relaxed_in": "r²SCAN", "starting_structure": "a measured one from the Crystallography Open Database"}, "values": {"energy_to_exchange_two_nearby_atoms_eV": 3.34}, "ground_state": {"method": "r²SCAN", "program": "dft", "energy_above_hull_meV_per_atom": 0, "magnetic_order": "none"}, "notes_on_the_results": {"notes": ["The cheapest pair is Ge–Y2 (3.69 Å), whose exchange takes 3.34 eV.", "The mean distance to the atoms that were nearest to each site goes from 1.75 to 2.13 Å with Y on Ge's site (4 O) and from 2.28 to 2.09 Å with Ge on Y2's site (6 O, which end at 1.75 to 3.20 Å). The distances that shorten by 0.4 Å or more, to under 3.6 Å, are 3 Ge–O from 2.26 to 1.79 Å, 1 O–Y from 3.48 to 2.67 Å, 1 O–Y from 3.47 to 3.05 Å, 1 Ge–O from 4.06 to 3.48 Å, 1 O–O from 3.12 to 2.71 Å, 2 O–O from 3.38 to 2.72 Å and 5 more, which may include new bonds. Besides, 3 O move by 0.6 to 0.9 Å.", "The crystal's gap in r²SCAN is 4.82 eV, and the swap leaves no level deep in it, and no free electrons or holes. Its filled levels lie up to about 0.1 eV above the valence band.", "A learned potential (PET-OMat) gave DFT its first guesses, and found no other low minimum by pushing the atoms around this pair, leaving aside any in which it goes back. Also relaxed: Ge–Y1 (3.57 Å), 0.70 eV higher; Ge–Y2 (3.76 Å), 0.85 eV higher; Ge–Y2 (3.56 Å), 0.94 eV higher; Ge–Y2 (3.31 Å), 0.95 eV higher. A further pair was relaxed only with that potential, which puts Ge–Y1 (3.20 Å) higher, though it can misrank them."]}, "run_times": {"this_property": ["The learned potential PET-OMat, relaxations of a supercell with an antisite pair (96 atoms, 6 defect positions): 1.8 min on 16 vCPUs (AMD EPYC).", "r²SCAN relaxation in a fixed cell, 6 runs (96 atoms, 4 k-points): from 32 s (6 steps) to 47 s (8 steps) on 16 vCPUs (AMD EPYC), summing to 3.8 min.", "r²SCAN single point, 12 runs: from 13 s (32 atoms, 48 k-points) to 83 s (96 atoms, 16 k-points) on 16 vCPUs (AMD EPYC), summing to 8.9 min.", "r²SCAN single point (32 atoms, 12 k-points): 10 s on 4 vCPUs (AMD EPYC).", "Together these used 3.9 vCPU-hours.", "Its runs, timed or not, include those on the perfect crystal."]}}